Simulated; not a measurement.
{"formula": "K2NaMnO4", "space_group": "Fddd", "property": "band gap and magnetic moments under pressure", "method": {"name": "r²SCAN+U (U = 1.7 eV on Mn), from cells of slightly less and more volume with the shape and atoms relaxed, at 0 K", "program": "dft", "known_error": "In our tests of r²SCAN on nine mostly stiff crystals without moments, the gap's dE/d ln V was on average 1.0 eV from the measured one and its dE/dP 7 meV per GPa, though a soft crystal's error per GPa can be many times that, and those tests say nothing of a magnet's slopes."}, "notes": ["The remaining notes are on the crystal's structure and ground state.", "In our tests on oxides, the gap in r²SCAN with a U missed measured ones by 0.5 eV on average, and was about as often too wide as too narrow.", "r²SCAN+U can choose the wrong magnetic order, or give one to a crystal that really has none."], "caution": "Some of these results are doubtful; see the notes after them.", "values": {"gap_slope_with_pressure_meV_per_GPa": 3.9, "gap_slope_with_log_volume_eV": -0.17, "least_direct_gap_slope_with_log_volume_eV": -0.17, "log_moment_slope_with_log_volume": 0.09, "hydrostatic_bulk_modulus_GPa": 43.4}, "structure": {"origin_choice": 2, "cell": {"a": 10.355, "b": 11.293, "c": 17.022}, "sites": [["K", "16e", 0.3052, 0.125, 0.125], ["K", "16g", 0.125, 0.125, 0.5148], ["Na", "16g", 0.125, 0.125, 0.283], ["Mn", "16f", 0.125, 0.3819, 0.125], ["O", "32h", 0.0066, 0.03, 0.3811], ["O", "32h", 0.1157, 0.2947, 0.2058]], "relaxed_in": "r²SCAN+U (U = 1.7 eV on Mn)", "starting_structure": "a calculated one from the Materials Project"}, "ground_state": {"method": "r²SCAN+U", "program": "dft", "energy_above_hull_meV_per_atom": 0, "band_gap_eV": 2.41, "magnetic_order": "antiferromagnetic", "kind_of_order_is_decided_in_this_method": false}, "notes_on_the_results": {"notes": ["With 2% less and more volume (steps of 0.02 in ln V), and the shape and atoms relaxed, in the same magnetic order, the pressure changes by +0.91 and −0.83 GPa, which is a bulk modulus of 43.4 GPa. Each 1% of volume changes a by 0.38%, b by 0.25% and c by 0.37%.", "The r²SCAN+U gap changes by +3 meV when squeezed and by −3 meV when stretched, so dE/d ln V is −0.17 eV and dE/dP is 3.9 meV per GPa.", "The least direct gap changes by +3 meV when squeezed and by −3 meV when stretched, so its dE/d ln V is −0.17 eV and its dE/dP is 3.8 meV per GPa.", "The integral of the spin density's size, which is 0.29 μB per atom, changes by −0.18% when squeezed and by +0.18% when stretched, so d ln m/d ln V is 0.09.", "A slope of under 1 eV in the volume is within the method's error, so even its sign is unsure.", "The remaining notes are on the crystal's structure and ground state.", "The magnetic order is undecided, since the lowest states are too close to rank with confidence.", "The gap depends on the order: in r²SCAN+U and on the same k-points, another state, with a net moment of 2.0 μB per formula unit, has a gap that is 0.32 eV narrower."]}, "run_times": {"this_property": ["r²SCAN+U relaxation in a fixed cell, 6 runs (32 atoms, 75 k-points, spin-polarised): from 28 s (1 step) to 75 s (5 steps) on 16 vCPUs (AMD EPYC), summing to 5.5 min.", "r²SCAN+U single point with band energies, 3 runs (32 atoms, 75 k-points, bands at 52 k-points, spin-polarised): 41 to 51 s each on 16 vCPUs (AMD EPYC), summing to 2.2 min.", "Together these used 2.1 vCPU-hours."]}}